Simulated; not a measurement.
{"fragment": "TaCl5", "formula": "TaCl5", "covered_by": "Al*, 24 in the cell, or 17.2 a nm²", "face": "Al₃Ta(110)", "about": "Part of a network of reactions for the thermal atomic layer deposition of Al3Ta on itself. The slab was cut from the crystal at rev-vdW-DF2's lattice (a = 3.846, c = 8.550 Å), and is 8.1 Å thick, with its lowest 57% of atoms held and Al outermost. In rev-vdW-DF2 it had the lowest surface energy of 23 endings of 9 low-index faces that aren't polar, each in its smallest cell, at chemical potentials midway between those of the film's equilibria with its two neighbouring solids. In rev-vdW-DF2's tests of this slab with Cl, CO and an adatom, a finer k-mesh than the energies' moved an energy of adsorption by up to 0.01 eV (0.7%), a wider cell (where the site was the same) by 0.01 eV (0.6%), and more held layers by 0.04 eV (2.3%), where the percentages are of those energies' mean size.", "method": "Plane-wave PAW DFT in our DFT code. rev-vdW-DF2 made the structures and vibrations, from starts that learned potentials proposed, and r²SCAN+rVV10, optB88-vdW and RPBE are single points on those structures. optB88-vdW is close kin to rev-vdW-DF2, so their agreement shows little. RPBE has no dispersion, so it binds large fragments too weakly, to the slab and to each other. A star marks what is adsorbed. Energies are electronic, with no zero-point energy unless they say so. PET-MAD ran with D3 dispersion. The slab is Al66Ta18, with its lowest 48 atoms held, in a cell of 1.40 nm² by 30 Å, with a dipole correction. Its k-mesh is 2×2 shifted for structures and 3×3 for energies, which are extrapolated from a Gaussian smearing of 0.2 eV. Each energy had a search for lower electronic states. rev-vdW-DF2's also tested for a magnet, and the other methods have spin only where it found one. In a bond or a structure the slab's atoms are marked (s) and the layer's (l), and z is from the slab's highest atom under the layer alone. Atoms count as bonded within 1.22 times the sum of their covalent radii plus 0.1 Å, and hollows of different stacking aren't told apart. Wavenumbers are with the slab held still, so by the reduced mass the stretch of a bond to one of its atoms is too low, by up to about half where that atom is much the lighter. The layer is held still too, so the stretch of a heavy atom's bond to one of its light atoms can be several times too low. The layer serves as the surface. Its atoms stay near their places in the lowest arrangement found in which all touch the slab, and none of the slab's moves by over about 1.8 Å. Each energy is taken against that layer alone. Whatever the equation names is added to the whole layer. Whether such a layer would form, or last at a process's temperature, isn't tested here.", "the_layer_alone_in_rev-vdW-DF2": {"copies_by_their_bonds": {"Al to 1 Al": 12, "Al to 5 Al": 6, "Al to 4 Al and 1 Ta": 6}, "contacts_of_bonding_length_between_copies": {"Al–Al": 72}}, "known_errors": ["Against 9 binding energies of H, O and small molecules on Ru, Rh and Ir, derived from measurements, the mean absolute error was 0.33 eV (29% of the mean size) in rev-vdW-DF2, 0.49 (43%) in r²SCAN+rVV10, 0.33 (29%) in optB88-vdW and 0.29 (25%) in RPBE. In rev-vdW-DF2, all of them were too strong. RPBE's error is mostly that of NH₃ and two alkanes, which it binds too weakly or not at all. In rev-vdW-DF2, 7 differences between them of over 0.2 eV (0.61 on average) were 25% off, and 100% had the right sign. So rev-vdW-DF2 missed our pass mark (0.2 eV and 25%, with differences under 50% off and 85% right in sign). Trends between faces are barely tested. No measured case had a halogen, a precursor or a large ligand, or was on Mo or a compound.", "In all 26 whole reactions that were checked against tabulated enthalpies (of metal halides, carbonyls and RuO₄), all four methods put the way from the gaseous precursor to the film too far uphill, by a mean 1.6 to 1.9 eV a molecule (47% to 57% of the mean size). Their spread doesn't show this error, and how it's shared among the steps is unknown.", "That check is of clean faces. Among spectators only two values were checked, water's binding among O on Ru and CO's barrier to burning among O on Rh (with 0.44 of a layer, against the measured 0.5), and the mean absolute error was 0.18 eV (20% of the mean size) in rev-vdW-DF2, 0.33 (37%) in r²SCAN+rVV10, 0.18 (21%) in optB88-vdW and 0.27 (30%) in RPBE. These are too few for a pass.", "A lower arrangement may exist. A fragment that is no step's reactant has seldom had such a start.", "Of 161 random states and tops on covered faces, a search twice as long from another seed found one lower by over 0.1 eV for 29 (18%), by 1.12 eV at most, and only a higher one for 25. It found one for 1 of the 2 that had none.", "In 14 random cases with no spin in the narrower cells, VASP's r²SCAN+rVV10 gave the saddles' heights over their two ends within 0.008 eV of this program's on average (1.0% of their mean size), and 0.04 eV at worst."], "search": "The learned potential PET-MAD relaxed 112 starts, and then 96 changes to the lowest. The starts brought the free molecule down onto the layer, and as that could bond its centre to the surface, 72 more were docked. Another learned potential relaxed the lowest again, with more starts. DFT relaxed 5 of the proposed structures.", "reaction": "TaCl5(g) → TaCl5*", "its_energy_eV": {"covered": {"rev-vdW-DF2": -1.04, "r²SCAN+rVV10": -1.1, "optB88-vdW": -1.08, "RPBE": 0.24, "range": "1.34 eV, 155% of their mean size (0.06 eV without RPBE)", "signs": "differ, but only by RPBE's"}, "clean": {"rev-vdW-DF2": -2.3, "r²SCAN+rVV10": -2.57, "optB88-vdW": -2.33, "RPBE": -0.93}}, "rise_from_the_clean_face_eV": {"rev-vdW-DF2": 1.26, "r²SCAN+rVV10": 1.46, "optB88-vdW": 1.25, "RPBE": 1.16, "range": "0.30 eV, 23% of their mean size (0.21 eV without RPBE)", "signs": "agree"}, "in_rev-vdW-DF2": {"bonded": "Ta to 5 Al; Cl to 1 Al (×4)", "bonded_on_the_clean_face": "Ta to 4 Al and 1 Ta; Cl to 1 Al (×4)", "bonds_to_the_slab_Å": {"Ta1–Al(l)": [2.95, 3.13, 3.13, 3.15, 3.15], "Cl2–Al(l)": [2.34], "Cl3–Al(l)": [2.34], "Cl4–Al(l)": [2.34], "Cl5–Al(l)": [2.34]}, "own_bonds_Å": {"Ta1–Cl2": 2.48, "Ta1–Cl3": 2.48, "Ta1–Cl4": 2.48, "Ta1–Cl5": 2.48, "Ta1–Cl6": 2.4}, "bader_charge_e": -1.87, "bader_charges_e": {"Ta1": 1.6, "Cl2": -0.73, "Cl3": -0.73, "Cl4": -0.73, "Cl5": -0.73, "Cl6": -0.55}, "work_function_eV": {"the_layer_alone": 4.35, "with_it": 5.11}, "structure_Å": "Ta1 0.00 0.00 4.82; Cl2 1.72 1.74 5.21; Cl3 1.72 -1.74 5.20; Cl4 -1.73 1.74 5.20; Cl5 -1.72 -1.75 5.21; Cl6 0.00 0.00 7.22; Al(l) 1.41 2.04 2.91; Al(l) -1.41 -2.04 2.91; Al(l) -1.40 2.07 2.90; Al(l) 1.40 -2.07 2.90; Al(l) 0.00 0.00 1.87"}, "doubts": ["Some of these results are doubtful; see the notes after them."], "notes_on_the_results": {"doubts": ["In rev-vdW-DF2 2 of 5 starts of TaCl5* didn't stay as they were. The lowest of those became TaCl4* + Cl*, 0.06 eV above the given state, which may be short-lived."]}, "run_times": ["a search for a fragment's layers with the learned potential PET-MAD (114 atoms): 2,377 s on 16 vCPUs (AMD EPYC).", "anneals by molecular dynamics, and relaxations with a learned potential, and not DFT (108 atoms): 143 s on one shared H100.", "relaxations with a learned potential, and not DFT, 2 runs (108 to 114 atoms): 1 to 8 s each on one shared H100.", "rev-vdW-DF2 relaxation of a slab in our DFT code, 6 runs (108 to 114 atoms): 69 to 760 s each on 16 vCPUs (AMD EPYC, Intel Xeon).", "rev-vdW-DF2 single point on a slab in our DFT code, with a search for lower electronic states, 5 runs (108 to 114 atoms): 59 to 404 s each on 16 vCPUs (AMD EPYC, Intel Xeon).", "a search for a fragment's poses with the learned potential PET-MAD (114 atoms): 984 s on 16 vCPUs (Intel Xeon).", "r²SCAN+rVV10 single point on a slab in our DFT code, with a search for lower electronic states, 2 runs (108 to 114 atoms): 366 to 368 s each on 16 vCPUs (Intel Xeon).", "optB88-vdW single point on a slab in our DFT code, with a search for lower electronic states, 2 runs (108 to 114 atoms): 53 to 78 s each on 16 vCPUs (AMD EPYC).", "RPBE single point on a slab in our DFT code, with a search for lower electronic states, 2 runs (108 to 114 atoms): 52 to 61 s each on 16 vCPUs (AMD EPYC, Intel Xeon).", "rev-vdW-DF2 force constants of an adsorbate by finite differences in our DFT code (114 atoms): 1,238 s on 16 vCPUs (Intel Xeon)."]}